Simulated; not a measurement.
{"series": "Al(CH3CH(CH3)O)I2*, on the clean faces of conductors", "what_changes": "the face", "about": "These values are gathered from the members' own records, and the series may have further members that aren't given here. A pair of members is compared in the methods that have both. The methods disagree on it if two put it in opposite orders, each by more than any stated margin, and it's otherwise too close to tell if one is within that margin. Signs are counted likewise. A percentage is null where the mean size is within the margin. Agreement between methods doesn't show that they're right.", "quantities": [{"quantity": "the energy of Al(CH3CH(CH3)O)I2(g) → Al(CH3CH(CH3)O)I2*, in eV", "methods_and_checks": ["Plane-wave PAW DFT. rev-vdW-DF2 made the structures and vibrations, from starts that learned potentials proposed, and r²SCAN+rVV10, optB88-vdW and RPBE are single points on those structures. optB88-vdW is close kin to rev-vdW-DF2, so their agreement shows little, and RPBE has no dispersion, so it binds large fragments too weakly. A star marks what is adsorbed. Each fragment is alone in its cell on a clean face, where a film that grows is crowded and rough. Energies are electronic, with no zero-point energy unless they say so. Against 9 binding energies of H, O and small molecules on Ru, Rh and Ir, derived from measurements, the mean absolute error was 0.33 eV (29% of the mean size) in rev-vdW-DF2, 0.49 (43%) in r²SCAN+rVV10, 0.33 (29%) in optB88-vdW and 0.29 (25%) in RPBE. In rev-vdW-DF2, all of them were too strong. RPBE's error is mostly that of NH₃ and two alkanes, which it binds too weakly or not at all. In rev-vdW-DF2, 7 differences between them of over 0.2 eV (0.61 on average) were 25% off, and 100% had the right sign. So rev-vdW-DF2 missed our pass mark (0.2 eV and 25%, with differences under 50% off and 85% right in sign). Trends between faces are barely tested. No measured case had a halogen, a precursor or a large ligand, or was on Mo or a compound. In all 26 whole reactions that were checked against tabulated enthalpies (of metal halides, carbonyls and RuO₄), all four methods put the way from the gaseous precursor to the film too far uphill, by a mean 1.6 to 1.9 eV a molecule (47% to 57% of the mean size). Their spread doesn't show this error, and how it's shared among the steps is unknown."], "members": [{"member": "Al₃Ti(110)", "rev-vdW-DF2": -2.93, "r²SCAN+rVV10": -3.06, "optB88-vdW": -2.96, "RPBE": -1.54}, {"member": "γ-TiAl(110)", "note": "In DFT 1 of its 5 starts didn't stay whole, and the lowest of those became Al(CH3CH(CH3)O)I* + I*, so this minimum may be a high and short-lived one, whose energy is no guide to how strongly the face binds it.", "rev-vdW-DF2": -2.83, "r²SCAN+rVV10": -3.02, "optB88-vdW": -2.88, "RPBE": -1.51}], "agreement": {"margin": 0.05, "all methods but RPBE": {"on_each_member's_sign": {"agree": 2, "disagree": 0}, "on_each_pair's_order": {"agree": 0, "disagree": 0, "too_close_to_tell": 1}}, "all methods": {"on_each_member's_sign": {"agree": 2, "disagree": 0}, "on_each_pair's_order": {"agree": 0, "disagree": 0, "too_close_to_tell": 1}}, "r²SCAN+rVV10 against rev-vdW-DF2": {"on_each_member's_sign": {"agree": 2, "disagree": 0}, "on_each_pair's_order": {"agree": 0, "disagree": 0, "too_close_to_tell": 1}, "mean_difference": -0.16, "mean_absolute_difference_as_percent_of_the_mean_size": 5.6, "mean_absolute_difference_in_changes_between_members_as_percent_of_their_mean_size": 60.0}, "optB88-vdW against rev-vdW-DF2": {"on_each_member's_sign": {"agree": 2, "disagree": 0}, "on_each_pair's_order": {"agree": 1, "disagree": 0}, "mean_difference": -0.04, "mean_absolute_difference_as_percent_of_the_mean_size": 1.4, "mean_absolute_difference_in_changes_between_members_as_percent_of_their_mean_size": 20.0}, "RPBE against rev-vdW-DF2": {"on_each_member's_sign": {"agree": 2, "disagree": 0}, "on_each_pair's_order": {"agree": 0, "disagree": 0, "too_close_to_tell": 1}, "mean_difference": 1.35, "mean_absolute_difference_as_percent_of_the_mean_size": 47.0, "mean_absolute_difference_in_changes_between_members_as_percent_of_their_mean_size": 70.0}}}]}